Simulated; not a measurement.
{"formula": "Sr3ZnPtO6", "space_group": "R-3c", "property": "point defect", "of": {"defect": "Sr vacancy"}, "method": {"name": "HSE06 supercell at one k-point, with the atoms held where r²SCAN left them after a search in PBEsol, and corrected for its size", "program": "VASP 6.6.1, with our DFT code for the band gap and the permittivities, and pydefect 0.10.1 for the correction", "known_error": "This sort of defect wasn't checked systematically, but donors' levels deeper than 0.1 eV were 0.3 eV from measured ones on average, and anion vacancies' 0.5 eV; it binds localised holes less deeply than our study in r²SCAN, by up to 2 eV in the widest gaps."}, "notes": ["Charges from +2 to −2 were calculated, in a supercell of 66 atoms whose images lie 9.6 Å apart. There, at one mean-value k-point, away from Γ, VASP relaxed 35 defect structures with PBEsol, and then, with r²SCAN, the best at each charge that the defect held. A relaxation stops, often at its first step in the second functional, once it is predicted to gain under 4 meV more in the first or 8 meV in the second, and that gain is counted. One that runs out of steps may have up to 50 meV left. The size correction (after Kumagai and Oba) uses a static permittivity of 12.9 to 13.5 by axis.", "In such a compound of Pt, HSE06's gap may be too wide as well as too narrow, and the levels' depths err with it.", "The remaining notes are on the crystal's structure and ground state.", "In our tests on compounds of Rh, Ir, Pd, Pt or Au with oxygen or a halogen, the gap in r²SCAN was typically 30 to 50% narrower than HSE06's, which may itself be too wide."], "caution": "Some of these results are doubtful; see the notes after them.", "values": {"host_band_gap_eV": 4.39, "stable_charges": [0, -1, -2], "further_charges_may_be_stable": true, "transition_levels": [{"charges": "0/-1", "above_valence_band_eV": null, "below_conduction_band_eV": null}, {"charges": "-1/-2", "above_valence_band_eV": 0.74, "below_conduction_band_eV": 3.65}]}, "structure": {"cell": {"a": 9.602, "c": 11.245}, "sites": [["Sr", "18e", 0.3644, 0, 0.25], ["Zn", "6a", 0, 0, 0.25], ["Pt", "6b", 0, 0, 0], ["O", "36f", 0.0202, 0.1727, 0.3861]], "relaxed_in": "r²SCAN", "starting_structure": "a measured one from the Crystallography Open Database"}, "ground_state": {"method": "r²SCAN", "program": "our DFT code", "energy_above_hull_meV_per_atom": 0, "magnetic_order": "none"}, "notes_on_the_results": {"notes": ["VASP then ran HSE06 on two of the defect's structures and on the perfect cell, with the atoms held. Those are the states that were stable in r²SCAN or might become so, and the hybrid hasn't tested any other charge. The valence-band top is the perfect cell's highest level, moved by r²SCAN's step from its k-point to the true top, and the gap of 4.4 eV is HSE06's by our DFT code. These values leave out spin–orbit coupling, which narrows the ground state's gap by 0.07 eV.", "As the Fermi level rises through the gap, the defect's charge goes from 0 to −1, then −2. (0/−1) isn't settled: at a charge of 0, a further hole may well be held like the one before it, but this method can't show by how much. (−1/−2) lies 0.74 eV above the valence-band top and 3.65 eV below the conduction-band bottom. It isn't known whether the defect can turn positive.", "Counting from the valence-band top, the study from r²SCAN's energies, in the same gap, has (0/−1) not settled; (−1/−2) at 1.02 eV. That study's energy at a charge of −1 isn't plain r²SCAN's, whose self-interaction tends to spread a carrier. The trapped hole's energy is taken from its orbital, as calculated in the same structure without that carrier.", "At a charge of −2, its 8 nearest O (at first 2.47 to 2.71 Å away) move about 0.15 Å outwards. At a charge of −1, with one unpaired electron and 69% of the atoms' spin on one Pt and one O, its 8 nearest O (at first 2.47 to 2.71 Å away) move about 0.1 Å outwards.", "With self-interaction taken out, the study in r²SCAN traps a hole 1.02 eV from the valence-band top, at a charge of −1. Methods can differ by half an eV or more on such a carrier, even on one structure.", "At a charge of +1 at least one starting structure didn't settle, or rearranged the whole cell, and is left out. At a charge of 0 or above, the vacancy's holes can bond the anions around it in many ways. So further starting structures brought those anions together, or moved one towards the empty site. The most promising new structures, if any, were also relaxed in r²SCAN, and count where it finds them clearly lower. A still lower one isn't ruled out.", "The study in r²SCAN has these doubts, which the hybrid hasn't tested. With the Fermi level at the conduction-band bottom, Zn on Sr's site and a distant vacancy of Zn together cost 0.8 eV less, so there this vacancy may turn into such a pair."]}, "run_times": {"this_property": ["Our DFT code, r²SCAN single point (22 atoms, 32 k-points): 11 s on 4 vCPUs (Intel Xeon).", "Our DFT code, HSE06 single point with band energies (22 atoms, 3×3×3 k-mesh, bands at 2 k-points): 35 s on 16 vCPUs (AMD EPYC).", "Our DFT code, r²SCAN single point with band energies (22 atoms, 80 k-points, bands at 4 k-points): 19 s on 4 vCPUs (Intel Xeon).", "Our DFT code, r²SCAN DFPT Γ-point phonons, permittivity and Born charges with their ground state (22 atoms, 32 k-points, further k-points of its own for the field's response): 57 s on 16 vCPUs (Intel Xeon).", "pydefect, finite-size charge corrections, 32 runs: 2 to 4 s each on 4 vCPUs (AMD EPYC), summing to 83 s.", "Its runs, timed or not, include those on the perfect crystal, and the semilocal search for the defect's structures."]}}